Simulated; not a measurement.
{"formula": "SrZrTaIr2", "space_group": "I-4m2", "property": "optical response and colour of a metal", "method": {"name": "r²SCAN", "program": "dft", "known_error": "In our tests on 21 metals, its reflectance near 633 nm missed the measured one by 4 percentage points in the median, but by 19 to 28 in copper, TiN and AuAl₂, and in an earlier test by 38 in VN."}, "notes": ["The spectrum is that of independent particles, without local fields or spin–orbit coupling. The free electrons' damping isn't calculated, but taken as 0.1 eV. The transitions between bands are smeared by 0.1 eV, and their lifetimes, which would smooth peaks and dips, are left out.", "A reflectance is a flat surface's at normal incidence, and the colour is that of its mirror reflection in daylight. They and ε are means over polarisations. The film is free-standing and has that mean ε, and the sunlight is AM1.5G. The sphere is far smaller than the wavelength, and a value for a range is a mean over photon energy. The dip is the lowest clear local minimum from 390 to 750 nm, and its place is only rough.", "The lowest plasmon is taken as the first energy at which ε₁ rises through zero with an ε₂ under 2, or under 5 if that zero is sharp. The strongest peak of energy loss can lie far higher. Over 8 eV ε₁ often grazes zero, so the plasmon can be many eV wide, and another zero could have counted. Its energy hasn't been tested against measurement."], "structure": {"cell": {"a": 4.529, "c": 10.759}, "sites": [["Sr", "2a", 0, 0, 0], ["Zr", "2c", 0, 0.5, 0.25], ["Ta", "2d", 0, 0.5, 0.75], ["Ir", "4e", 0, 0, 0.3768]], "relaxed_in": "r²SCAN", "starting_structure": "a calculated one from the Alexandria database"}, "values": {"unscreened_plasma_energy_of_free_electrons_eV": 3.13, "polarisation_of_plasmon_and_onset": "none, as they are those of the mean ε", "lowest_plasmon_eV": 13.57, "interband_onset_eV": null, "reflectance_percent": {"450 nm": 43, "550 nm": 38, "633 nm": 43, "650 nm": 44}, "permittivity_at_633_nm": {"ε1": 3.2, "ε2": 13}, "dip_in_reflectance": {"wavelength_nm": 530, "reflectance_percent": 38}, "interband_ε2": {"0.5 eV": 49, "0.75 eV": 41, "1 eV": 24, "1.25 eV": 14, "1.5 eV": 13, "2 eV": 13, "3 eV": 12, "5 eV": 11}, "colour_CIELAB": {"L*": 69, "a*": 5, "b*": -3, "C*": 6}, "sunlight_absorbed_by_an_opaque_piece_percent": 52, "daylight_through_a_10_nm_film_percent": 36, "width_of_hyperbolic_range_eV": 0.0, "absorption_of_a_small_sphere_in_water_um2_per_um3": {"400 to 700 nm": 14, "700 to 1350 nm": 8.0}, "mean_interband_ε2_from_800_to_2500_nm": 27}, "ground_state": {"method": "r²SCAN", "program": "dft", "energy_above_hull_meV_per_atom": 30, "magnetic_order": "none"}, "notes_on_the_results": {"notes": ["The free electrons' plasma energy is 3.13 eV (3.1 across c and 3.2 along c). The mean ε₁ first rises through zero at 1.31 eV, but with an ε₂ of 14 that is too damped to count as a plasmon. The lowest zero that is sharp, or has little loss, is the plasmon at 13.57 eV.", "Up to 8 eV, the mean ε₂ of the transitions between bands has a local peak of 14 at 4.0 eV. It is already over 1 at 0.3 eV, the lowest energy that is looked at, so no onset is given. A clear window, in which it stays under 1 just above the plasmon, is looked for only where the plasmon lies under 5 eV.", "At 633 nm, by axis, ε is 4.7 + 11i across c and 0.00 + 18i along c. Depending on the polarisation, it reflects 38% across c and 52% along c, a contrast of 14 points.", "The absorption of a small sphere of it in water has no strong, clear peak between 0.5 and 5 eV, but rises to 42 μm² per μm³ by 5 eV. The sphere's plasmon needs ε₁ near −3.5 and a small ε₂.", "From 4.25 eV to 5.18 eV, ε₁ is negative for one polarisation and positive for another, and that is the widest of several such stretches. But to count as hyperbolic it has to be larger in size than ε₂ in both, and no such range is 0.05 eV wide. Within that stretch it comes nearest at 4.40 eV, where ε is 2.8 + 14i across c and −1.5 + 10i along c."]}, "run_times": {"this_property": ["r²SCAN single point with independent-particle optics (5 atoms, 512 k-points, 92 bands, k·p interpolation between the k-points): 2.1 min on 4 vCPUs (Intel Xeon)."]}}